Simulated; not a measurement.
{"formula": "MgZnV2O6", "space_group": "Cm", "property": "effective masses", "method": {"name": "r²SCAN+U without spin–orbit coupling or phonons, as the bare bands' conductivity masses, averaged over each edge's carriers at 300 K", "program": "The DFT code and BoltzTraP2 26.3.1"}, "notes": ["A carrier's mass is the harmonic mean over directions.", "The distance to the next band is the least at one k-point, among the states within 0.1 eV of the edge.", "A density-of-states mass is that of one band with both spins which would hold as many carriers.", "The moments are held in their order, which a real crystal may have lost at 300 K. Another order, even of nearly the same energy, can halve or double a heavy mass.", "Values are capped at 50 mₑ. A heavier mass is only rough, and the interpolation's noise can make it far too light.", "These masses can depend strongly on the U, and with the same U two codes differed by a quarter in one of our tests. Real carriers in such a crystal may hop as small polarons, which are left out.", "Coordinates of k are in the reciprocal axes of the conventional cell.", "The remaining notes are on the crystal's structure and ground state.", "r²SCAN+U can choose the wrong magnetic order, or give one to a crystal that really has none.", "A U can give moments to a compound with one d electron that really has none, as it does the metal SrVO₃, and VO₂, whose ions really pair."], "caution": "Some of these results are doubtful; see the notes after them.", "structure": {"cell": {"a": 10.297, "b": 3.754, "c": 6.925, "beta": 78.47}, "sites": [["Mg", "2a", 0, 0, 0], ["Zn", "2a", 0.2764, 0, 0.2354], ["V", "2a", 0.347, 0, 0.7743], ["V", "2a", 0.9417, 0, 0.4388], ["O", "2a", 0.0836, 0, 0.2645], ["O", "2a", 0.1847, 0, 0.8449], ["O", "2a", 0.4297, 0, 0.9944], ["O", "2a", 0.4027, 0, 0.4931], ["O", "2a", 0.8164, 0, 0.2846], ["O", "2a", 0.9097, 0, 0.7279]], "relaxed_in": "r²SCAN+U (U = 1 eV on V)", "starting_structure": "a calculated one from the Materials Project"}, "values": {"electron_mass_mₑ": 6.6, "electron_masses_by_direction_mₑ": {"along b": 2.4, "at 4° from the normal to the ab plane": 34, "at 4° from a": "over 50"}, "electron_density_of_states_mass_mₑ": 11, "effective_density_of_conduction_states_at_300_K_per_cm3": 9.7e+20, "conduction_bottom_at": "near k = (0.94, 0.33, 0.5)", "distance_to_the_next_conduction_band_of_its_spin_eV": 0.25, "distance_to_the_conduction_bottom_of_the_other_spin_eV": 0.72, "hole_mass_mₑ": 4.5, "hole_masses_by_direction_mₑ": {"along b": 1.7, "at 2° from c": 13, "at 2° from the normal to the bc plane": "over 50"}, "hole_density_of_states_mass_mₑ": 5.7, "effective_density_of_valence_states_at_300_K_per_cm3": 3.4e+20, "valence_top_at": "near k = (0.04, 0.5, 0.5)", "distance_to_the_next_valence_band_of_its_spin_eV": 0.09, "distance_to_the_valence_top_of_the_other_spin_eV": 1.57}, "ground_state": {"method": "r²SCAN+U", "program": "dft", "energy_above_hull_meV_per_atom": 59, "magnetic_order": "ferromagnetic", "kind_of_order_is_decided_in_this_method": false}, "notes_on_the_results": {"notes": ["Electrons, whose edge lies at a point near k = (0.94, 0.33, 0.5): 2.37 mₑ along b, 33.9 at 4° from the normal to the ab plane and 210 at 4° from a, with a harmonic mean of 6.59. Their density-of-states mass, that of one band with both spins which would hold as many carriers as all their valleys do, is 11.4 mₑ. At the edge's own wavevector, the next band of its spin lies 0.43 eV higher. Among the states within 0.1 eV of the edge, that vertical distance falls to about 0.25 eV. The other spin's edge lies about 0.72 eV higher.", "Holes, whose edge lies at a point near k = (0.04, 0.5, 0.5): 1.69 mₑ along b, 12.9 at 2° from c and 260 at 2° from the normal to the bc plane, with a harmonic mean of 4.46. Their density-of-states mass, that of one band with both spins which would hold as many carriers as all their valleys do, is 5.70 mₑ. At the edge's own wavevector, the next band of its spin lies 0.16 eV lower. Among the states within 0.1 eV of the edge, that vertical distance falls to about 0.09 eV. The other spin's edge lies about 1.57 eV lower.", "The gap of these bands, 1.53 eV, is well under HSE06's, 3.18, but HSE06 can overstate the gaps of such compounds, so either may be the nearer.", "The remaining notes are on the crystal's structure and ground state.", "The crystal's relaxation moved far from the starting structure.", "Learned potentials relaxed some other structures of this formula and put them higher, and DFT didn't calculate them, so one may still be lower.", "The magnetic order is undecided, since the lowest states are too close to rank with confidence."], "on_the_method": {"known_error": "We have no test on magnets or on bands as narrow as its electrons' and holes', whose masses depend strongly on the functional and the U, and whose real carriers often hop as small polarons."}}, "run_times": {"this_property": ["r²SCAN+U single point with band energies, 5 runs (10 atoms, 300 k-points, spin-polarised): from 11 s (bands at 2 k-points) to 34 s (bands at 320 k-points) on 16 vCPUs (AMD EPYC), summing to 1.8 min.", "BoltzTraP2, band interpolation and Boltzmann transport (10 atoms, 4 bands, 386 irreducible k-points): 6 s on 4 vCPUs (AMD EPYC).", "Together these used 30 vCPU-minutes."]}}